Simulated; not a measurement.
{"formula": "CuNb13O33", "space_group": "C2/m", "property": "point defect", "of": {"defect": "Dy on Cu's site"}, "method": {"name": "HSE06 supercell at one k-point, with the atoms held where r²SCAN left them after a search in PBEsol, and corrected for its size, with the 4f electrons of Dy held in the core, as many as Dy³⁺ has", "program": "VASP 6.6.1, with our DFT code for the band gap and the permittivities, and pydefect 0.10.1 for the correction", "known_error": "This sort of defect wasn't checked systematically, but donors' levels deeper than 0.1 eV were 0.3 eV from measured ones on average, and anion vacancies' 0.5 eV; any level at which the 4f shell of Dy gains or loses an electron is missing, and so is any charge that needs one."}, "notes": ["Only the nearest neighbours are listed, so longer bonds may be left out.", "A shallow level's depth isn't the hybrid's own, since the model takes its mass and permittivity from the study in r²SCAN.", "The remaining notes are on the crystal's structure and ground state.", "r²SCAN binds monovalent Cu in oxides too weakly against divalent Cu and the metal, by about 0.1 eV for each Cu atom in our test against measurement. So it makes Cu₂O unstable against CuO and Cu, though the real one is stable.", "r²SCAN puts Cu's and Ag's filled d levels too high, so such a compound's gap is typically 0.8 to 1.5 eV too narrow, and can close."], "caution": "Some of these results are doubtful; see the notes after them.", "values": {"host_band_gap_eV": 1.97, "stable_charges": [2, 1, 0], "further_charges_may_be_stable": true, "transition_levels": [{"charges": "+2/+1", "above_valence_band_eV": 1.97, "below_conduction_band_eV": 0.0, "kind": "shallow donor"}, {"charges": "+1/0", "above_valence_band_eV": 1.97, "below_conduction_band_eV": 0.0, "kind": "shallow donor"}]}, "structure": {"cell": {"a": 22.619, "b": 3.811, "c": 15.502, "beta": 91.55}, "sites": [["Cu", "2a", 0, 0, 0], ["Nb", "2c", 0, 0, 0.5], ["Nb", "4i", 0.0694, 0, 0.7285], ["Nb", "4i", 0.088, 0, 0.1805], ["Nb", "4i", 0.1389, 0, 0.9665], ["Nb", "4i", 0.156, 0, 0.4082], ["Nb", "4i", 0.2242, 0, 0.6384], ["Nb", "4i", 0.2927, 0, 0.8726], ["O", "2d", 0, 0.5, 0.5], ["O", "4i", 0.0125, 0, 0.2116], ["O", "4i", 0.0345, 0, 0.6198], ["O", "4i", 0.0731, 0, 0.0486], ["O", "4i", 0.0825, 0, 0.4531], ["O", "4i", 0.102, 0, 0.8649], ["O", "4i", 0.129, 0, 0.2896], ["O", "4i", 0.1526, 0, 0.6931], ["O", "4i", 0.1821, 0, 0.113], ["O", "4i", 0.1959, 0, 0.5267], ["O", "4i", 0.2235, 0, 0.9307], ["O", "4i", 0.2512, 0, 0.3624], ["O", "4i", 0.2664, 0, 0.7637], ["O", "4i", 0.3201, 0, 0.5989], ["O", "4i", 0.3456, 0, 0.0028], ["O", "4i", 0.3884, 0, 0.8336], ["O", "4i", 0.4294, 0, 0.2536]], "relaxed_in": "r²SCAN", "starting_structure": "a measured one from the Crystallography Open Database"}, "ground_state": {"method": "r²SCAN", "program": "our DFT code", "energy_above_hull_meV_per_atom": 3, "magnetic_order": "none"}, "notes_on_the_results": {"notes": ["By its imaginary polar vibration the perfect crystal would distort at 0 K, and these numbers are for the undistorted form.", "Charges from +2 to 0 were calculated, in a supercell of 141 atoms whose images lie 11.4 Å apart. There, at one mean-value k-point, away from Γ, VASP relaxed seven defect structures with PBEsol, and then, with r²SCAN, the best at each charge that the defect held. A relaxation stops, often at its first step in the second functional, once it is predicted to gain under 4 meV more in the first or 8 meV in the second, and that gain is counted. One that runs out of steps may have up to 50 meV left. The size correction (after Kumagai and Oba) uses a static permittivity taken as 42 to over 200 by axis. In our DFT code's perturbation theory with r²SCAN a polar vibration is imaginary, at 131i cm⁻¹, so the crystal has no static permittivity of its own, and that vibration is taken as real and very soft.", "VASP then ran HSE06 on two of the defect's structures and on the perfect cell, with the atoms held. Those are the states that were stable in r²SCAN or might become so, and the hybrid hasn't tested any other charge. The valence-band top is the perfect cell's highest level, moved by r²SCAN's step from its k-point to the true top, and the gap of 2.0 eV is HSE06's by our DFT code.", "As the Fermi level rises through the gap, the defect's charge goes from +2 to +1, then 0. (+2/+1) is shallow: no deeper state of its electron was found, and a hydrogen-like model with a calculated band mass of 0.83 free-electron masses binds it by under 0.01 eV. (+1/0) is shallow: no deeper state of its electron was found, and a hydrogen-like model with a calculated band mass of 0.83 free-electron masses binds it by under 0.01 eV. No negative state was found to be stable in the gap.", "Counting from the valence-band top, the study from r²SCAN's energies, in the same gap, has (+2/+1) shallow, under 0.01 eV from the conduction-band bottom by a hydrogen-like model; (+1/0) shallow, under 0.01 eV from the conduction-band bottom by a hydrogen-like model.", "At a charge of +2, it has 5 O at 2.24 to 2.46 Å, where Cu had 2 O at 1.80 Å, and lies 1.9 Å off the site.", "In HSE06 some of the charge is in a band at a charge of +1, so that state is left out.", "The 4f electrons of Dy are held in the core, so any band edge, level or trapping that they would bring is left out. No run was made at a negative charge, since the search stops where PBEsol shows no level of the defect's own for more electrons, so such a state isn't ruled out.", "These further numbers aren't settled. A state at a charge of +1 isn't counted, since some of the charge is in a band. If it is counted, then by HSE06's own states, at +2 and +1, (+2/+1) lies 0.02 eV inside the conduction band. The energy of so spread an electron depends on the cell. At its one k-point, the perfect crystal's lowest empty level lies 0.04 eV above the conduction-band bottom, and the electron gains up to 0.07 eV by exchange with itself."]}, "run_times": {"this_property": ["Our DFT code, r²SCAN single point (47 atoms, 20 k-points): 11 s on 16 vCPUs (AMD EPYC).", "Our DFT code, HSE06 single point with band energies (47 atoms, 20 k-points, bands at 3 k-points): 8.5 min on 32 vCPUs (Intel Xeon).", "Our DFT code, r²SCAN single point with band energies (47 atoms, 40 k-points, bands at 4 k-points): 11 s on 16 vCPUs (AMD EPYC).", "Our DFT code, r²SCAN DFPT Γ-point phonons, permittivity and Born charges with their ground state (47 atoms, 40 k-points, further k-points of its own for the field's response): 9.4 min on 16 vCPUs (AMD EPYC).", "pydefect, finite-size charge corrections, 11 runs: 2 to 6 s each on 4 vCPUs (AMD EPYC), summing to 43 s.", "Its runs, timed or not, include those on the perfect crystal, and the semilocal search for the defect's structures."]}}